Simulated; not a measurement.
{"series": "Capture at the (+2/+1) level of V_i in silicon, alone and with a neighbouring defect", "what_changes": "the neighbour", "about": "These values are gathered from the members' own records, and the series may have further members that aren't given here. A pair of members is compared in the methods that have both. The methods disagree on it if two put it in opposite orders, each by more than any stated margin, and it's otherwise too close to tell if one is within that margin. Signs are counted likewise. A percentage is null where the mean size is within the margin. Agreement between methods doesn't show that they're right.", "quantities": [{"quantity": "the level above the valence band, in eV", "methods_and_checks": ["DFT, in supercells of 120 to 224 sites, with the screened hybrid HSE06, r²SCAN with 1/ε∞ of exact exchange (DD-r²SCAN), the middle-range hybrid HISS and plain r²SCAN. Each has its own band edges and its own curves, along the line between the two charges' minima. A small v is a vacancy. HSE06's levels passed their lab check, missing 55 measured ones, mostly in Si, Ge and GaN, by 0.13 eV on average (10% of the gap), while HISS's and r²SCAN's failed it. HSE06's differences within a host missed by 0.14 eV, nearly their own mean size, its only three in oxides were about 0.4 eV too shallow, and no gate oxide or silicon nitride was checked."], "members": [{"member": "V_i", "note": "Its own record has further notes.", "HSE06": 0.43, "DD-r²SCAN": 0.4, "HISS": 0.63, "r²SCAN": 0.2}, {"member": "Au_Si–V_i", "note": "Its own record has further notes. It's outside the gap in r²SCAN.", "HSE06": 0.09, "DD-r²SCAN": 0.06, "HISS": 0.18, "r²SCAN": -0.07}], "agreement": {"margin": 0.03, "all methods": {"on_each_member's_sign": {"agree": 1, "disagree": 1}, "on_each_pair's_order": {"agree": 1, "disagree": 0}}, "DD-r²SCAN against HSE06": {"on_each_member's_sign": {"agree": 2, "disagree": 0}, "on_each_pair's_order": {"agree": 1, "disagree": 0}, "mean_difference": -0.03, "mean_absolute_difference_as_percent_of_the_mean_size": 11.5, "mean_absolute_difference_in_changes_between_members_as_percent_of_their_mean_size": 0.0}, "HISS against HSE06": {"on_each_member's_sign": {"agree": 2, "disagree": 0}, "on_each_pair's_order": {"agree": 1, "disagree": 0}, "mean_difference": 0.145, "mean_absolute_difference_as_percent_of_the_mean_size": 55.8, "mean_absolute_difference_in_changes_between_members_as_percent_of_their_mean_size": 32.4}, "r²SCAN against HSE06": {"on_each_member's_sign": {"agree": 1, "disagree": 1}, "on_each_pair's_order": {"agree": 1, "disagree": 0}, "mean_difference": -0.195, "mean_absolute_difference_as_percent_of_the_mean_size": 75.0, "mean_absolute_difference_in_changes_between_members_as_percent_of_their_mean_size": 20.6}}}, {"quantity": "the mean of the two charges' relaxation energies, in eV", "methods_and_checks": ["DFT, in supercells of 120 to 224 sites, with the screened hybrid HSE06, r²SCAN with 1/ε∞ of exact exchange (DD-r²SCAN), the middle-range hybrid HISS and plain r²SCAN. Each has its own band edges and its own curves, along the line between the two charges' minima. A small v is a vacancy. These missed their lab check: 20 in HSE06, mostly in GaN, were too large by 0.17 eV on average (53% of their mean), as an offset and not a factor, though changes within a host were good to 28%."], "members": [{"member": "V_i", "note": "Its own record has further notes.", "HSE06": 0.02, "DD-r²SCAN": 0.02, "HISS": 0.02, "r²SCAN": 0.02}, {"member": "Au_Si–V_i", "note": "Its own record has further notes.", "HSE06": 0.09, "DD-r²SCAN": 0.08, "HISS": 0.11, "r²SCAN": 0.06}], "agreement": {"margin": 0.03, "all methods": {"on_each_member's_sign": {"agree": 1, "disagree": 0, "too_close_to_tell": 1}, "on_each_pair's_order": {"agree": 1, "disagree": 0}}, "DD-r²SCAN against HSE06": {"on_each_member's_sign": {"agree": 1, "disagree": 0, "too_close_to_tell": 1}, "on_each_pair's_order": {"agree": 1, "disagree": 0}, "mean_difference": -0.005, "mean_absolute_difference_as_percent_of_the_mean_size": 9.1, "mean_absolute_difference_in_changes_between_members_as_percent_of_their_mean_size": 14.3}, "HISS against HSE06": {"on_each_member's_sign": {"agree": 1, "disagree": 0, "too_close_to_tell": 1}, "on_each_pair's_order": {"agree": 1, "disagree": 0}, "mean_difference": 0.01, "mean_absolute_difference_as_percent_of_the_mean_size": 18.2, "mean_absolute_difference_in_changes_between_members_as_percent_of_their_mean_size": 28.6}, "r²SCAN against HSE06": {"on_each_member's_sign": {"agree": 1, "disagree": 0, "too_close_to_tell": 1}, "on_each_pair's_order": {"agree": 1, "disagree": 0}, "mean_difference": -0.015, "mean_absolute_difference_as_percent_of_the_mean_size": 27.3, "mean_absolute_difference_in_changes_between_members_as_percent_of_their_mean_size": 42.9}}}, {"quantity": "the classical barrier to capturing a hole, in eV, where the level is in the gap and the curves give one under 2.5", "methods_and_checks": ["DFT, in supercells of 120 to 224 sites, with the screened hybrid HSE06, r²SCAN with 1/ε∞ of exact exchange (DD-r²SCAN), the middle-range hybrid HISS and plain r²SCAN. Each has its own band edges and its own curves, along the line between the two charges' minima. A small v is a vacancy. These missed their lab check: half of 16 in HSE06 were 0.12 to 2.3 eV where the measured activation energy is under 0.09, so a high one doesn't show that the real capture is slow."], "members": [{"member": "V_i", "note": "Its own record has further notes."}, {"member": "Au_Si–V_i", "note": "Its own record has further notes.", "HSE06": 0.0, "DD-r²SCAN": 0.0, "HISS": 0.01}]}]}